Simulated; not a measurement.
{"formula": "Sc4Pd3Zn", "space_group": "P4/mmm", "property": "surface energy and work function", "of": {"face": "(0 0 1)", "terminations": ["Sc, with Pd at 1.61 Å, Sc at 3.21 Å, Pd at 4.83 Å, Sc at 6.43 Å and Zn at 8.08 Å beneath it as cut", "Pd, with Sc at 1.60 Å and Zn at 3.25 Å beneath it as cut"]}, "method": {"name": "r²SCAN on a slab", "program": "dft", "known_error": "In our r²SCAN tests, work functions were 0.2 eV too low on average and up to 0.7 (37 faces of 16 crystals), and five elements' mean surface energies within 21% of measurement; compounds' are untested."}, "notes": ["The surface stress is rough: in our test on one face of a metal, it went from 0.8 to 1.9 N/m with the mesh and the thickness.", "The cut breaks 36.0 Sc–Pd (2.86 Å), 9.0 Pd–Pd (3.22 Å) and 9.0 Sc–Sc (3.22 Å) bonds per nm², for the two new faces together.", "The slab's two sides differ, so its energy and stress are their means, and any pair of numbers is in the order of the terminations.", "The slab is bare and stoichiometric. A learned potential (PET-OMat) chose its cut and starting positions, from which r²SCAN relaxed it, with its middle held. A reconstruction may have been missed, and no other thickness was tried."], "structure": {"cell": {"a": 3.334, "c": 12.938}, "sites": [["Sc", "2g", 0, 0, 0.1242], ["Sc", "2g", 0, 0, 0.3728], ["Pd", "1c", 0.5, 0.5, 0], ["Pd", "2h", 0.5, 0.5, 0.2488], ["Zn", "1d", 0.5, 0.5, 0.5]], "relaxed_in": "r²SCAN", "starting_structure": "a calculated one from the Alexandria database", "slab": {"atoms": 8, "thickness_A": 12.9, "surface_cell": {"a": 3.33, "b": 3.33, "gamma": 90.0}}}, "values": {"mean_surface_energy_J_per_m2": 1.66, "work_function_eV": [3.56, 4.15], "mean_tensile_surface_stress_averaged_over_directions_N_per_m": 0.4, "outer_atoms_move_out_from_slab_middle_A": [{"Sc": -0.08}, {"Pd": -0.29}]}, "ground_state": {"method": "r²SCAN", "program": "dft", "energy_above_hull_meV_per_atom": 1, "magnetic_order": "none"}, "notes_on_the_results": {"notes": ["Another cut of this face gives 1.62 J/m², as the mean of its two sides."]}, "run_times": {"this_property": ["The learned potential PET-OMat, first guess at the structure, which DFT may not use (8 atoms): 13 s on 4 vCPUs (AMD EPYC).", "The learned potential PET-OMat, screening and relaxations of candidate slabs, 3 runs (at most 112 atoms): from 29 s (1 face) to 4.2 min (15 faces) on 16 vCPUs (AMD EPYC), summing to 5.5 min.", "r²SCAN relaxation in a fixed cell, 3 runs (cell with vacuum): from 56 s (40 atoms, 22 k-points, 4 steps) to 98 s (32 atoms, 33 k-points, 4 steps) on 16 vCPUs (Intel Xeon), summing to 3.5 min.", "r²SCAN relaxation in a fixed cell, 2 runs (8 atoms, 121 k-points, cell with vacuum, 4 steps): 48 to 49 s each on 4 vCPUs (Intel Xeon).", "r²SCAN single point, 4 runs: from 87 s (8 atoms, 1,428 k-points) to 2.4 min (32 atoms, 85 k-points, cell with vacuum) on 16 vCPUs (Intel Xeon), summing to 7.8 min.", "r²SCAN single point, 4 runs (8 atoms): from 61 s (289 k-points, cell with vacuum) to 1.9 min (1,700 k-points) on 4 vCPUs (Intel Xeon), summing to 5.2 min.", "Together these used 5.0 vCPU-hours.", "These runs were for 5 cuts of its faces together."]}}